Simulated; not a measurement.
{"formula": "La3Ag4In2", "space_group": "C2/m", "property": "plasma frequency and Fermi velocity", "method": {"name": "r²SCAN", "program": "The DFT code and BoltzTraP2 26.3.1", "known_error": "In our tests on 28 metals, its plasma frequencies missed the measured ones by 13% in the median and were mostly too high, most of all in the magnets Fe and FeSn, at 1.7 and 2.6 times the measured."}, "notes": ["BoltzTraP2 interpolated the bands from 1876 irreducible k-points. The sums over the Fermi surface are at 300 K, without spin–orbit coupling. The plasma frequency is Drude's, unscreened. All electrons are taken to have one mean free path λ, which isn't calculated. Correlations that make electrons heavier are left out."], "values": {"plasma_frequency_eV": 3.23, "rms_fermi_velocity_1e5_m_per_s": 3.65, "resistivity_times_mean_free_path_1e-16_ohm_m2": 19.2, "lowest_plasma_frequency_eV": 2.69, "highest_plasma_frequency_eV": 3.52, "resistivity_times_mean_free_path_along_best_axis_1e-16_ohm_m2": 16.8, "resistivity_times_mean_free_path_along_worst_axis_1e-16_ohm_m2": 23.7}, "structure": {"cell": {"a": 11.421, "b": 4.852, "c": 9.27, "beta": 115.36}, "sites": [["La", "2a", 0, 0, 0], ["La", "4i", 0.3475, 0, 0.3188], ["Ag", "4i", 0.0814, 0, 0.4154], ["Ag", "4i", 0.2806, 0, 0.9458], ["In", "4i", 0.3645, 0, 0.6986]], "relaxed_in": "r²SCAN", "starting_structure": "a calculated one from the Alexandria database"}, "ground_state": {"method": "r²SCAN", "program": "dft", "energy_above_hull_meV_per_atom": 38, "magnetic_order": "none"}, "notes_on_the_results": {"notes": ["The plasma frequency is 3.52 eV along b, 3.43 at 13° from [10−1] and 2.69 along [101], with a root mean square of 3.23. On their own k-mesh, these sums have 0.78 states per eV and atom at the Fermi level.", "The resistivity times λ is 16.8 × 10⁻¹⁶ Ω m² along b, 18.4 at 11° from [10−1] and 23.7 at 2° from [101], with a harmonic mean of 19.2."]}, "run_times": {"this_property": ["r²SCAN single point with band energies, 8 runs (9 atoms, 192 k-points): from 18 s (bands at 104 k-points) to 37 s (bands at 713 k-points) on 16 vCPUs (AMD EPYC), summing to 3.7 min.", "BoltzTraP2, band interpolation and Boltzmann transport, 4 runs (9 atoms, 6 bands): from 3 s (104 irreducible k-points) to 16 s (1,876 irreducible k-points) on 4 vCPUs (AMD EPYC), summing to 26 s.", "Together these used 61 vCPU-minutes."]}}